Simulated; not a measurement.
{"formula": "Nb2Al", "space_group": "P4_2/mnm", "property": "relaxed structure and formation energy", "method": {"name": "r²SCAN", "program": "dft", "known_error": "On alloys and other crystals with few anions or none in our tests, it missed measured formation enthalpies by 0.05 eV per atom and volumes by 1.5% on average."}, "notes": ["A learned potential took the relaxation's first steps, and DFT finished it. No distortion of lower symmetry was looked for, except any that an order of spins or orbitals brings, so the crystal may be unstable against one.", "The hull is built from a list of measured and predicted phases of these elements, in the same method. Most of those were relaxed by a learned potential and then loosely by DFT, which in a few left the potential's cell as it was.", "In our tests the cohesive energies of 22 transition metals missed by 0.4 eV per atom on average, and a compound carries its elements' errors in proportion.", "The states at the Fermi level are averaged over about 0.1 eV.", "A label such as Nb1 counts that element's sites, in the structure's order.", "The formation energy is relative to bcc Nb and fcc Al."], "values": {"formation_energy_eV_per_atom": -0.349, "energy_above_hull_meV_per_atom": 0, "cohesive_energy_eV_per_atom": 5.83, "band_gap_eV": 0.0, "states_at_fermi_level_per_eV_per_atom": 0.61, "unenhanced_sommerfeld_coefficient_mJ_per_K2_per_mol_of_atoms": 1.44, "density_g_per_cm3": 6.89, "volume_Å3_per_atom": 17.09, "magnetic_order": "none", "dimensions_of_bonding": 3, "is_polar": false, "nearest_neighbours_Å": {"Nb–Nb": 2.55, "Al–Al": 2.69}, "neighbours": {"Nb1": "9 Nb at 2.76 to 3.30 Å and 6 Al (2 at 2.97 and 4 at 3.04 Å)", "Nb2": "10 Nb (2 at 2.63 to 2.76 and 8 at 3.15 to 3.18 Å) and 4 Al (1 at 2.80, 1 at 2.81 and 2 at 2.83 Å)", "Nb3": "9 Nb (2 at 2.55 to 2.61 and 7 at 3.15 to 3.30 Å) and 5 Al (3 at 2.87 and 2 at 2.91 Å)", "Al1": "4 Al at 2.69 Å and 8 Nb (4 at 2.87 and 4 at 2.97 Å) [icosahedron]", "Al2": "2 Al at 2.69 and 2.73 Å and 10 Nb at 2.80 to 3.04 Å [icosahedron]"}, "lowest_mixture_of_other_formulas": [{"formula": "Nb3Al2", "space_group": "P4/mbm", "share_of_atoms": 0.5, "formation_energy_eV_per_atom": -0.333, "structure_is_by_analogy": true}, {"formula": "Nb11Al4", "space_group": "P2/m", "share_of_atoms": 0.5, "formation_energy_eV_per_atom": -0.249, "structure_is_by_analogy": true}], "energy_above_that_mixture_meV_per_atom": -58}, "measured": ["The measured superconducting critical temperature is 0.74 K (quoted by Jiao et al., Brazilian Journal of Physics, 2016).", "Measured: band gap 0 eV (a metal, no gap).", "Measured: density 6.895 g/cm³ (X-ray).", "Measured: density 6.9 g/cm³."], "structure": {"cell": {"a": 9.967, "c": 5.16}, "sites": [["Nb", "4f", 0.3961, 0.3961, 0], ["Nb", "8i", 0.1274, 0.4649, 0], ["Nb", "8j", 0.1814, 0.1814, 0.2529], ["Al", "2a", 0, 0, 0], ["Al", "8i", 0.067, 0.739, 0]], "relaxed_in": "r²SCAN", "before_relaxation": {"source": "a calculated one from the Materials Project", "space_group": "P4_2/mnm", "cell": {"a": 9.992, "c": 5.184}, "sites": [["Nb", "4f", 0.3965, 0.3965, 0], ["Nb", "8i", 0.1278, 0.4648, 0], ["Nb", "8j", 0.1814, 0.1814, 0.2525], ["Al", "2a", 0, 0, 0], ["Al", "8i", 0.0671, 0.7387, 0]]}}, "notes_on_the_results": {"notes": ["Learned potentials relaxed some other structures of this formula and put them higher, and DFT didn't calculate them. The nearest is in space group Fmmm, and is estimated to lie about 110 meV per atom higher.", "The relaxed crystal is itself among the listed phases, one from the Materials Project, and the Materials Project or the COD lists a sample in its space group.", "No lower state came from starting with parallel or opposed spins."]}, "run_times": {"relaxation_and_ground_state": ["The learned potential PET-MAD, first guess at the structure, which DFT may not use (30 atoms): 12 s on 4 vCPUs (Intel Xeon).", "r²SCAN single point, 3 runs (30 atoms): from 25 s (64 k-points, light settings) to 1.8 min (24 k-points, spin-polarised) on 4 vCPUs, summing to 2.8 min.", "r²SCAN single point, 9 runs: from 10 s (30 atoms, 180 k-points) to 2.0 min (60 atoms, 32 k-points, spin-polarised, light settings) on 16 vCPUs, summing to 8.4 min.", "r²SCAN relaxation (30 atoms, 72 k-points, 5 steps): 34 s on 16 vCPUs (AMD EPYC).", "r²SCAN single point with band energies (30 atoms, 80 k-points, bands at 72 k-points): 24 s on 16 vCPUs (AMD EPYC).", "Together these used 2.7 vCPU-hours."]}}